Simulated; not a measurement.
{"formula": "MnCoRhGe", "space_group": "F-43m", "property": "magnetic ground state among collinear orders", "method": {"name": "r²SCAN", "program": "dft", "known_error": "On metals of V to Ni other than oxides and halides in our tests, it told rightly whether a magnet has a net moment or is an antiferromagnet in 82 of 96, made strong magnets' net moments 14% too large on average, and gave moments to 13 of 22 that have no magnetic order. Its competing phases and elements may have used one too. Put on one zero, their energies agreed within 0.13 meV per atom in nine of ten, but about one magnetic run in fifty ended in another state."}, "notes": ["The moments are spins alone, and a site's is that within a sphere whose radius is about 0.4 of its atom's shortest bond.", "The polarisation is averaged over about 0.1 eV.", "Moments that are too large can reverse the polarisation's sign, as they do in iron.", "r²SCAN puts the magnetic metals Cr, Fe and Co too low in energy beside many of their compounds, so one that has been made can seem unstable, most of all where that element is among its competing phases.", "In our tests r²SCAN made most magnetic metals' net moments too large, a few by over half. A weak moment can be several times too large, and even a large one may not be real."], "caution": "Some of these results are doubtful; see the notes after them.", "structure": {"cell": {"a": 5.894}, "sites": [["Mn", "4a", 0, 0, 0], ["Co", "4c", 0.25, 0.25, 0.25], ["Rh", "4d", 0.75, 0.75, 0.75], ["Ge", "4b", 0.5, 0.5, 0.5]], "relaxed_in": "r²SCAN", "starting_structure": "a calculated one from the Materials Cloud three-dimensional crystals database, as copied in the data set Massive Atomic Diversity"}, "values": {"magnetic_order": "ferromagnetic", "kind_of_order_is_decided_in_this_method": true, "net_moment_μB_per_formula_unit": 5.05, "magnetisation_T": 1.15, "site_moments_μB": {"Mn": 3.53, "Co": 1.38, "Rh": 0.3, "Ge": -0.05}, "spin_polarisation_at_fermi_level_percent": 73, "list_of_orders": [{"order": "parallel spins", "energy_meV_per_magnetic_atom": 0}, {"order": "parallel spins on Mn and Co with the smaller Co opposed", "energy_meV_per_magnetic_atom": 73}, {"order": "spins opposed in 1/4 of the Co–Mn pairs at 2.55 Å, half of the Mn–Mn pairs at 4.17 Å and none of the Co–Co pairs at 4.17 Å", "energy_meV_per_magnetic_atom": 126}]}, "measured": ["Measured: saturation moment per atom 1.225 μB (LiMgPdSn-type (Y-type) cubic Heusler, 5 K, vibrating sample magnetometry up to 50 kOe)."], "ground_state": {"method": "r²SCAN", "program": "dft", "energy_above_hull_meV_per_atom": 24}, "notes_on_the_results": {"notes": ["By their coarse meshes of k-points, the list's energies can be several meV off.", "The crystal lies 24 meV per atom above another structure of this formula, one from our own calculations in space group P4/nmm.", "This is the lowest state found from ten collinear starts. The list's distances and energies, per Mn or Co atom, are from rougher runs with fewer k-points, on the structure relaxed from parallel spins. With the two compared states relaxed and with the full k-points, the best other state of short period (spins opposed in half of the Co–Mn pairs at 2.55 Å, 2/3 of Mn–Mn at 4.17 Å and 2/3 of Co–Co at 4.17 Å) lies 175 meV per Mn or Co atom higher. An order that turns over less often, as with two layers up and two down, lies closer to parallel spins, at +126 meV per Mn or Co atom in the rougher runs, but isn't counted as the best other state. The list leaves out further states, from +147 up."]}}